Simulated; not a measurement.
{"formula": "TlRhCl6", "space_group": "C2", "property": "refractive index and optical absorption", "method": {"name": "r²SCAN+rVV10 by independent particles, moved to HSE06's gap, without excitons, local fields, phonons or spin–orbit coupling", "program": "dft", "known_error": "In our tests on 54 crystals with direct gaps over 1.2 eV, it missed the refractive index measured below the gap by 3% on average, while Abbe numbers were about a quarter too high, and absorption near the edge was often only half the measured."}, "notes": ["Local fields would lower the index and the absorption most for light polarised perpendicular to its layers. In our tests on four layered semiconductors, that index less the one within the layers was 0.2 to 0.6 too high, so a large birefringence may be half the real one, and a small one many times too small or of the wrong sign. If p, d or f levels of Tl form a band edge, spin–orbit coupling mixes them, which can brighten a weak or forbidden transition, though not one that parity forbids, and can shrink the spread between polarisations.", "If this gap lies between the filled and the empty d levels of Rh, excitations within that shell can absorb light far below it.", "The onsets share the error of HSE06's gap. In our tests on 13 compounds of Ru, Rh or Os without moments, to which it gave under 2.3 eV, HSE06's gap was always wider than the measured one, by 0.35 eV on average.", "In our tests on five halides of Tl or Pb, HSE06's gap with the coupling was 0.4 to 1.0 eV narrower than the measured one.", "Coordinates of k are in the reciprocal axes of the conventional cell.", "The remaining notes are on the crystal's structure and ground state.", "In our tests on compounds of Rh, Ir, Pd, Pt or Au with oxygen or a halogen, the gap in r²SCAN+rVV10 was typically 30 to 50% narrower than HSE06's, which may itself be too wide."], "values": {"refractive_index_at_long_wavelengths": 2.15, "electronic_permittivity": 4.64, "refractive_index_at_589_nm": 2.29, "refractive_index_at_589_nm_by_polarisation": {"perpendicular to the ab plane": 2.14, "along b": 2.36, "along a": 2.37}, "birefringence_at_long_wavelengths": 0.152, "birefringence_at_589_nm": 0.223, "abbe_number": 9.1, "onset_of_direct_absorption_at_1_per_μm_eV": 2.96, "onset_above_band_gap_eV": 0.1, "onset_of_direct_absorption_at_10_per_μm_eV": 3.21, "direct_absorption_at_589_nm_per_μm": 0, "efficiency_of_an_ideal_solar_cell_0.5_μm_thick_by_direct_absorption_percent": 4.8}, "structure": {"cell": {"a": 6.378, "b": 10.988, "c": 6.069, "beta": 110.1}, "sites": [["Tl", "2a", 0, 0, 0], ["Rh", "2a", 0, 0.3334, 0], ["Cl", "4c", 0.2253, 0.1839, 0.2424], ["Cl", "4c", 0.2234, 0.3322, 0.7659], ["Cl", "4c", 0.2259, 0.4834, 0.2403]], "relaxed_in": "r²SCAN+rVV10", "starting_structure": "a guess, made by putting other elements into another crystal's structure, and relaxing or resizing it with learned potentials"}, "ground_state": {"method": "r²SCAN+rVV10", "program": "dft", "energy_above_hull_meV_per_atom": 0, "magnetic_order": "none"}, "notes_on_the_results": {"notes": ["Every transition is moved up by 1.03 eV, which makes the least direct gap 2.96 eV, as in HSE06. The band gap in HSE06 is 2.87 eV, and without phonons nothing is absorbed between the two.", "The transition across r²SCAN+rVV10's least direct gap, at a point near k = (0.51, 0, −0.49), is weak: its Kane energy 2|p|²/m is 0.27 eV, as a mean over polarisations. The first transition at that point whose mean Kane energy is 1 eV or more lies 2.01 eV higher.", "Some polarisation reaches 1 per μm at 2.96 eV, and at 3.15 eV all of them do, a spread of 0.19 eV. The first polarisation lies at 7° from a and the last perpendicular to the ab plane, 85° apart.", "Up to 10 eV, the mean ε₂, smoothed by 0.1 eV, has peaks of 4.6 at 3.4 eV, 7.8 at 5.3 eV and 5.1 at 6.5 eV.", "Sunlight (AM1.5G) offers 2.6 mA/cm² above the band gap of 2.87 eV, of which a film 500 nm thick on a mirror, with no reflection at its front, absorbs 2.0 by direct transitions. With only the radiative loss of a perfect absorber with that gap, a film's efficiency would be 4.8%."]}, "run_times": {"this_property": ["HSE06 single point with band energies (8 atoms, 60 k-points, bands at 6 k-points): 18 s on 16 vCPUs (Intel Xeon).", "r²SCAN+rVV10 single point with independent-particle optics (8 atoms, 100 k-points, 78 bands, k·p interpolation between the k-points): 85 s on 4 vCPUs (Intel Xeon).", "r²SCAN+rVV10 single point with independent-particle optics (8 atoms, 100 k-points, 1 k-point for the optics, 20 empty bands): 44 s on 4 vCPUs (Intel Xeon).", "Together these used 13 vCPU-minutes."]}}